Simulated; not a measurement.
{"formula": "Y2Ni3Si5", "space_group": "Ibam", "property": "Bader charges", "method": {"name": "r²SCAN, with Bader's analysis of the density", "program": "our DFT code", "known_error": "In our tests on over 100 crystals, our DFT code's and VASP's mean charges of an element differed by 0.01 e in the median, and by about 0.3 e at most, in perchlorates, where our DFT code's match a calculation with all the electrons."}, "notes": ["Sites are numbered by element in the order of the structure's list, and are given only where an element's atoms differ by 0.05 e or more.", "A Bader charge is not an oxidation state: in a salt it's usually smaller, and in an alloy it also counts how the atoms share the space.", "Our own script averages the atoms' charges, and gives any maximum of the density on a bond between two like atoms of a non-metal or metalloid to those atoms.", "Electrons between the atoms, as in an electride, count as an atom's unless the density has a maximum there."], "structure": {"cell": {"a": 9.553, "b": 11.052, "c": 5.637}, "sites": [["Y", "8j", 0.2371, 0.3693, 0], ["Ni", "4a", 0, 0, 0.25], ["Ni", "8j", 0.1136, 0.6334, 0], ["Si", "4b", 0.5, 0, 0.25], ["Si", "8g", 0, 0.236, 0.25], ["Si", "8j", 0.1503, 0.108, 0]], "relaxed_in": "r²SCAN", "starting_structure": "a calculated one from the Materials Project"}, "values": {"mean_charges_e": {"Y": 1.68, "Ni": -0.83, "Si": -0.17}, "charges_of_unlike_sites_e": {"Ni1": -0.49, "Ni2": -1.01, "Si1": 0.06, "Si2": -0.11, "Si3": -0.35}, "mean_basin_volumes_Å3": {"Y": 14.2, "Ni": 14.5, "Si": 15.4}}, "ground_state": {"method": "r²SCAN", "program": "our DFT code", "energy_above_hull_meV_per_atom": 0, "magnetic_order": "none"}, "run_times": {"this_property": ["Our DFT code, r²SCAN single point with Bader charges (20 atoms, 360 k-points): 27 s on 16 vCPUs (AMD EPYC)."]}}